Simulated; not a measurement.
{"formula": "CdTeO3", "space_group": "Pnma", "property": "relaxed structure and ground state", "method": {"name": "SCAN", "program": "VASP 6.6.1", "in_general": "The crystal is relaxed with density functional theory in VASP, a plane-wave PAW code, using SCAN, a meta-GGA functional, with spin. DFT starts from a learned potential's guess (PET-MAD or PET-OMat) where that lies near the starting structure, and from the starting structure too where the guess goes far. A few collinear magnetic orders are tried wherever a moment survives, and the relaxation keeps the starting symmetry unless such an order lowers it. All this is at 0 K, for perfectly ordered crystals, without zero-point energy, spin–orbit coupling, a Hubbard U or long-range dispersion forces. VASP gives the energies, forces and stresses, and our own optimiser moves the atoms and the cell, with the stress corrected for the finite cutoff."}, "structure": {"cell": {"a": 7.461, "b": 14.514, "c": 11.052}, "sites": [["Cd", "8d", 0.0348, 0.001, 0.2326], ["Cd", "8d", 0.2146, 0.1324, 0.9782], ["Te", "4c", 0.1953, 0.25, 0.2315], ["Te", "4c", 0.4221, 0.25, 0.7307], ["Te", "8d", 0.1921, 0.0858, 0.5011], ["O", "4c", 0.1564, 0.25, 0.8521], ["O", "4c", 0.35, 0.25, 0.0969], ["O", "8d", 0.0164, 0.6498, 0.3333], ["O", "8d", 0.0571, 0.152, 0.1703], ["O", "8d", 0.0846, 0.5977, 0.0783], ["O", "8d", 0.1355, 0.5211, 0.5915], ["O", "8d", 0.2335, 0.5088, 0.8687]], "relaxed_in": "SCAN", "starting_structure": "a measured one from the Crystallography Open Database", "before_relaxation": {"space_group": "Pnma", "cell": {"a": 7.458, "b": 14.522, "c": 11.046}, "sites": [["Cd", "8d", 0.0352, 0.0007, 0.2329], ["Cd", "8d", 0.2169, 0.133, 0.98], ["Te", "4c", 0.1909, 0.25, 0.2336], ["Te", "4c", 0.4254, 0.25, 0.7301], ["Te", "8d", 0.194, 0.085, 0.5002], ["O", "4c", 0.16, 0.25, 0.8448], ["O", "4c", 0.3478, 0.25, 0.0982], ["O", "8d", 0.0145, 0.6492, 0.3335], ["O", "8d", 0.0596, 0.1525, 0.1743], ["O", "8d", 0.0875, 0.5951, 0.074], ["O", "8d", 0.1376, 0.5192, 0.5932], ["O", "8d", 0.2314, 0.508, 0.8686]]}}, "values": {"volume_Å3_per_atom": 14.96, "density_g_per_cm3": 6.39, "formation_energy_eV_per_atom": -1.251, "band_gap_eV": 2.98, "least_direct_gap_eV": 3.08, "magnetic_order": "none"}, "measured": ["Measured at 293 K: a = 7.458 Å, b = 14.522 Å and c = 11.046 Å (Poupon et al., Dalton Transactions, 2017; COD 7041643). The relaxed volume is the same. In the measured cell, the relaxed fractional coordinates put every atom within 0.09 Å of its measured place."], "notes_on_the_results": {"notes": ["Relaxed CdTeO₃: space group Pnma, 80 atoms in the primitive cell, 14.96 Å³ per atom, 6.39 g/cm³", "Neighbours: Cd1 has 7 O (6 at 2.26 to 2.46 and 1 at 2.93 Å). Cd2 has 7 O at 2.25 to 2.58 Å. Te1 and Te3 have 3 O at 1.88 to 1.92 Å [TeO₃ trigonal pyramid]. Te2 has 4 O (2 at 1.90, 1 at 1.97 and 1 at 2.39 Å) [TeO₃ trigonal pyramid]. O1 has 2 Te at 1.97 and 2.39 Å and 2 Cd at 2.25 Å. O2, O3, O4 and O5 have 1 Te at 1.88 to 1.90 Å and 2 Cd at 2.26 to 2.58 Å. O6 has 1 Te at 1.89 Å and 3 Cd (1 at 2.33, 1 at 2.34 and 1 at 2.93 Å). O7 has 1 Te at 1.92 Å and 3 Cd (1 at 2.29, 1 at 2.30 and 1 at 2.38 Å). The shortest Cd–Cd distance is 3.41 Å.", "Formation energy: −1.251 eV per atom, from hcp Cd (space group P6_3/mmc), trigonal Te (space group P3_121) and O₂ molecules.", "Magnetism: no moments survive from a start with parallel spins.", "Band gap (SCAN): 2.98 eV, indirect, from Γ to a point near k = (0.29, 0, 0). At their nearest, the two edges' k-points lie 0.24 Å⁻¹ apart. The least direct gap is 3.08 eV, at a point near k = (0.19, 0, 0). Here k is in the reciprocal axes of the conventional cell."]}, "run_times": {"this_calculation": ["The learned potential PET-MAD, first guess at the structure, which DFT may not use (80 atoms): 26 s on 4 vCPUs (AMD EPYC).", "VASP, SCAN single point, 2 runs (80 atoms): 66 min (4 k-points, spin-polarised, light settings) and 69 min (16 k-points) on 16 vCPUs (Intel Xeon).", "The learned potential PET-OMat, finite-difference Hessian to precondition DFT's relaxation (80 atoms): 24 s on 4 vCPUs (AMD EPYC).", "VASP, SCAN relaxation (80 atoms, 4 k-points, 9 steps): 71 min on 16 vCPUs (Intel Xeon).", "VASP, SCAN single point with band energies (80 atoms, 12 k-points, bands at 103 k-points): 4.4 h on 16 vCPUs (AMD EPYC).", "Together these used 126 vCPU-hours."]}}